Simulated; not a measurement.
{"formula": "YMn3Ge2", "space_group": "C2/m", "property": "orbital make-up of the electronic states", "method": {"name": "r²SCAN, with Löwdin's projections of the states", "program": "our DFT code", "known_error": "In our tests on 61 crystals, our DFT code and VASP agreed within 0.05 eV on a centre and 1 point on a share nine times in ten, but another choice of orbitals often changes a share by 10 to 60% of itself, and typically moves a centre by 0.1 eV, or by 0.3 for an early metal's d and 0.7 for a metal's p."}, "notes": ["Our DFT code projects the states on free atoms' orbitals, made orthogonal by Löwdin's method, and our own script averages over energy, so counts and shares are approximate.", "A shell's centre is the mean energy of the middle 80% of its filled states, over all its element's atoms, and its marks are the means around their 10% and 90% points. Its count includes its share of the bonds, so a formally empty shell has one too.", "Energies are from the Fermi level, and states are counted down to −12 eV, or −17 for Y 4d, Ge 4s and Ge 4p. A shell may have gaps between its marks, so its centre is a mean and needn't be a level. Weight in a distant band can pull a mark far out, and the centre too.", "Densities of states are of both spins, and are converged to about 5%, except beside narrow peaks and in dips. Those at the Fermi level are averaged over about 0.1 eV, so beside a steep edge they take in its tail.", "The rest of the states lies in shells that aren't named, such as most elements' outer s, or in no orbital, as between the atoms. Most metals' empty p shells aren't projected on, so their neighbours' counts and shares take in part of that weight.", "The d shell of Y is wide enough to take in part of the neighbours' states, so its weight in the filled states and at the Fermi level can be too high.", "The remaining notes are on the crystal's structure and ground state.", "A non-collinear magnetic order, of which none was calculated, may be lower.", "r²SCAN can give a metal moments that are too large, or that the real one lacks, and can choose the wrong order.", "r²SCAN's large moments on Mn made several metals' volumes over 5% too large in our tests."], "values": {"filled_shells": {"Y 4d": {"electrons_per_atom": 2.2, "centre_eV": -2.57, "lower_mark_eV": -7.7, "upper_mark_eV": -0.4}, "Mn 3d": {"electrons_per_atom": 5.6, "centre_eV": -3.21, "lower_mark_eV": -4.6, "upper_mark_eV": -1.2}, "Ge 4s": {"electrons_per_atom": 1.4, "centre_eV": -9.29, "lower_mark_eV": -10.9, "upper_mark_eV": -4.9}, "Ge 4p": {"electrons_per_atom": 3.4, "centre_eV": -3.26, "lower_mark_eV": -5.8, "upper_mark_eV": -1.1}}, "states_at_the_fermi_level_per_eV_per_atom": 0.68, "mean_states_per_eV_per_atom_in_ranges_from_the_fermi_level": {"−1.5 to 0 eV": 0.5, "−0.3 to 0 eV": 0.43, "0 to 0.3 eV": 0.56, "0 to 1.5 eV": 0.79}, "shares_at_the_fermi_level_percent": {"Mn 3d": 67, "Y 4d": 15, "Ge 4p": 7, "Ge 4s": 1, "the rest": 11}, "states_at_the_fermi_level_per_eV_per_atom_of_its_element": {"Y 4d": 0.6, "Mn 3d": 0.91, "Ge 4s": 0.019, "Ge 4p": 0.14}}, "structure": {"cell": {"a": 15.073, "b": 4.043, "c": 7.644, "beta": 116.05}, "sites": [["Y", "4i", 0.1462, 0, 0.0604], ["Mn", "4i", 0.0496, 0, 0.3887], ["Mn", "4i", 0.3076, 0, 0.5404], ["Mn", "4i", 0.4101, 0, 0.3425], ["Ge", "4i", 0.2016, 0, 0.7273], ["Ge", "4i", 0.4812, 0, 0.8249]], "relaxed_in": "r²SCAN", "starting_structure": "a calculated one from the Alexandria database"}, "ground_state": {"method": "r²SCAN", "program": "our DFT code", "energy_above_hull_meV_per_atom": 25, "magnetic_order": "antiferromagnetic"}, "notes_on_the_results": {"notes": ["Within 1.5 eV of the Fermi level the density of states, per eV and atom and averaged over about 0.1 eV, is highest (1.31) at the upper end of that range. Within 1.5 eV of the Fermi level it is lowest (0.30) at −0.25 eV."]}, "run_times": {"this_property": ["Our DFT code, r²SCAN single point with density of states (24 atoms, 9×9×9 k-mesh, 17×17×17 k-mesh for the density of states, spin-polarised): 26 min on 16 vCPUs (Intel Xeon)."]}}